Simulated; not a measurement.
{"formula": "AgNiIrF6", "space_group": "P-31c", "property": "band gap", "method": {"name": "HSE06, without phonons or spin–orbit coupling, but for the values that name the coupling", "program": "dft", "known_error": "In our tests on 44 magnetic insulators of 3d metals, HSE06 missed the measured gap, mostly an edge of absorption, by 0.7 eV on average, and was usually too wide."}, "notes": ["Excitations within a partly filled d shell can absorb light far below this gap.", "That is with the moments along c, and is only an estimate, since a magnet's band edges may be other states in the two methods.", "The remaining notes are on the crystal's structure and ground state.", "r²SCAN+U can choose the wrong magnetic order, or give one to a crystal that really has none."], "caution": "The crystal's structure or ground state is in some doubt; see the notes after the results.", "structure": {"cell": {"a": 5.334, "c": 10.361}, "sites": [["Ag", "2b", 0, 0, 0], ["Ni", "2c", "1/3", "2/3", 0.25], ["Ir", "2d", "2/3", "1/3", 0.25], ["F", "12i", -0.0001, 0.3557, 0.6482]], "relaxed_in": "r²SCAN+U (U = 2.4 eV on Ni)", "starting_structure": "a calculated one from the Alexandria database"}, "values": {"band_gap_eV": 3.89, "gap_type": "direct", "valence_top_at": "Γ", "conduction_bottom_at": "Γ", "least_direct_gap_eV": 3.89, "band_gap_with_spin_orbit_eV": 3.57, "sizes_of_the_largest_moments_within_atomic_spheres_μB": {"Ni": 1.76}}, "ground_state": {"method": "r²SCAN+U", "program": "dft", "energy_above_hull_meV_per_atom": 51, "band_gap_eV": 2.36, "band_gap_with_spin_orbit_eV": 2.04, "magnetic_order": "antiferromagnetic", "kind_of_order_is_decided_in_this_method": false}, "notes_on_the_results": {"notes": ["The gap with spin–orbit coupling is HSE06's, less the 0.32 eV that the coupling takes from the gap in r²SCAN+U on this structure.", "The remaining notes are on the crystal's structure and ground state.", "The magnetic order is undecided, since the lowest states are too close to rank with confidence.", "The gap depends on the order: in r²SCAN+U and on the same k-points, another state, with a net moment of 2.0 μB per formula unit, has a gap that is 0.05 eV narrower."]}, "run_times": {"this_property": ["HSE06 single point with band energies (18 atoms, 32 k-points, bands at 2 k-points, spin-polarised): 77 s on 16 vCPUs (AMD EPYC)."]}}